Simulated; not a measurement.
{"formula": "FeThF6", "space_group": "I4/mmm", "property": "refractive index and optical absorption", "method": {"name": "r²SCAN+U by independent particles, moved to HSE06's gap, without excitons, local fields, phonons or spin–orbit coupling", "program": "dft", "known_error": "We have no test on magnets, and in our tests on 54 other crystals with direct gaps over 1.2 eV, it missed the refractive index measured below the gap by 3% on average."}, "notes": ["In a magnet one shift for all transitions is crude, and those within an ion's own shell, which colour many such crystals, are missing.", "The onsets share the error of HSE06's gap. In our tests on 44 magnetic insulators of 3d metals, HSE06 missed the measured gap, mostly an edge of absorption, by 0.7 eV on average, and was usually too wide.", "Coordinates of k are in the reciprocal axes of the conventional cell.", "The remaining notes are on the crystal's structure and ground state.", "In our tests on five chlorides and bromides, the gap in r²SCAN with a U was up to 1.5 eV too narrow. We have tested no fluoride, whose gap may be several eV too narrow.", "r²SCAN+U can choose the wrong magnetic order, or give one to a crystal that really has none."], "caution": "Some of these results are doubtful; see the notes after them.", "structure": {"cell": {"a": 6.113, "c": 8.552}, "sites": [["Fe", "2a", 0, 0, 0], ["Th", "2b", 0, 0, 0.5], ["F", "4e", 0, 0, 0.236], ["F", "8h", 0.2426, 0.2426, 0]], "relaxed_in": "r²SCAN+U (U = 2.5 eV on Fe)", "starting_structure": "a calculated one from the Alexandria database"}, "values": {"refractive_index_at_long_wavelengths": 1.43, "electronic_permittivity": 2.05, "refractive_index_at_589_nm": 1.44, "refractive_index_at_589_nm_by_polarisation": {"across c": 1.45, "along c": 1.43}, "birefringence_at_long_wavelengths": 0.012, "birefringence_at_589_nm": 0.013, "abbe_number": 59, "onset_of_direct_absorption_at_1_per_μm_eV": 4.48, "onset_above_band_gap_eV": 0.64, "onset_of_direct_absorption_at_10_per_μm_eV": 6.23, "direct_absorption_at_589_nm_per_μm": 0, "efficiency_of_an_ideal_solar_cell_0.5_μm_thick_by_direct_absorption_percent": 0.0}, "ground_state": {"method": "r²SCAN+U", "program": "dft", "energy_above_hull_meV_per_atom": 104, "magnetic_order": "ferromagnetic", "kind_of_order_is_decided_in_this_method": false}, "notes_on_the_results": {"notes": ["Every transition is moved up by 0.52 eV, which makes the least direct gap 4.04 eV, as in HSE06. The band gap in HSE06 is 3.84 eV, and without a phonon or the flip of a spin nothing is absorbed between the two.", "The transition across r²SCAN+U's least direct gap, at the zone-boundary point k = (0.5, 0.5, 0), is forbidden or nearly so: its Kane energy 2|p|²/m is under 0.01 eV. No transition at that point up to 3.0 eV higher has a mean Kane energy of 1 eV.", "Direct absorption that is under 1 per μm, but can still matter in a thick piece, begins at the least direct gap of 4.04 eV.", "Some polarisation reaches 1 per μm at 4.47 eV, but from 5.18 to 5.94 eV none does, and only at 6.84 eV do they all. By axis, it is first reached at 4.47 eV across c and 6.84 eV along c. In between, the strongest absorption falls back to 0.00 per μm, at 4.91 eV.", "Up to 11 eV, the mean ε₂, smoothed by 0.1 eV, has 6 peaks, of which the lowest in energy and the most prominent are 0.13 at 4.6 eV, 1.5 at 9.0 eV, 1.6 at 9.7 eV and 3.4 at 10.8 eV.", "A weaker band lies below the main absorption, and the onset at 1 per μm may be either's.", "The remaining notes are on the crystal's structure and ground state.", "The magnetic order is undecided, since the lowest states are too close to rank with confidence.", "The gap depends on the order: in r²SCAN+U and on the same k-points, another state, with opposed spins and no net moment, has a gap that is 0.08 eV wider."]}, "run_times": {"this_property": ["HSE06 single point with band energies, 2 runs (8 atoms, 3×3×3 k-mesh, bands at 4 k-points, spin-polarised): 13 to 17 s each on 16 vCPUs (Intel Xeon).", "PBEsol+U single point, 2 runs (8 atoms, 16 k-points, spin-polarised): 6 to 7 s each on 4 vCPUs (Intel Xeon).", "PBEsol+U search for the lowest filling of the orbitals (8 atoms, 16 k-points, spin-polarised, light settings): 23 s on 4 vCPUs (Intel Xeon).", "r²SCAN+U single point with independent-particle optics (8 atoms, 6×6×6 k-mesh, 86 bands, k·p interpolation between the k-points, spin-polarised): 68 s on 4 vCPUs (Intel Xeon).", "r²SCAN+U single point with independent-particle optics (8 atoms, 6×6×6 k-mesh, 1 k-point for the optics, 34 empty bands, spin-polarised): 45 s on 4 vCPUs (Intel Xeon).", "Together these used 18 vCPU-minutes."]}}